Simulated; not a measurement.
{"formula": "BaCe2O4", "space_group": "Pnma", "property": "surface energy and band edges", "of": {"face": "(1 0 0)", "termination": "half a plane of Ba, with O at 0.39 Å, O at 1.34 Å, Ce2O at 1.85 Å, O at 2.51 Å, O at 2.81 Å, Ce2O at 3.46 Å, O at 3.97 Å, O at 4.92 Å, 2 Ba at 5.33 Å and O at 5.73 Å beneath it as cut"}, "method": {"name": "r²SCAN+U (U = 1 eV on Ce) on a slab", "program": "dft"}, "notes": ["The cut leaves half of one plane on each side, and a face that ends in a whole plane can have very different values.", "The cut breaks 13.1 Ba–O (2.80 to 3.05 Å) and 4.4 Ce–O (2.39 Å) bonds per nm², for the two new faces together.", "In the slab, the orbitals that have a U started from the crystal's own filling. The free atoms were slightly shaken. The outer ions' other fillings weren't searched, and one may lie lower.", "The slab is bare and stoichiometric. A learned potential (PET-OMat) chose its cut and starting positions, from which r²SCAN+U relaxed it.", "The remaining notes are on the crystal's structure and ground state.", "In our tests on UO₂, CeO₂ and CeF₃, the gap in r²SCAN+U was about 1 to 3 eV too narrow (against the measured gaps in Chen and Kaltsoyannis, J. Phys. Chem. C 126, 11426, 2022; Lukens et al., Chemical Science, 2023; and Itoh et al., Journal of Luminescence, 2009).", "r²SCAN+U can choose the wrong magnetic order, or give one to a crystal that really has none."], "caution": "Some of these results are doubtful; see the notes after them.", "structure": {"cell": {"a": 10.675, "b": 3.645, "c": 12.57}, "sites": [["Ba", "4c", 0.249, 0.25, 0.1472], ["Ce", "4c", 0.0766, 0.25, 0.8878], ["Ce", "4c", 0.0795, 0.25, 0.3874], ["O", "4c", 0.0706, 0.25, 0.5765], ["O", "4c", 0.2878, 0.25, 0.8256], ["O", "4c", 0.3768, 0.25, 0.5181], ["O", "4c", 0.4857, 0.25, 0.2834]], "relaxed_in": "r²SCAN+U (U = 1 eV on Ce)", "starting_structure": "a calculated one from the Materials Project", "slab": {"atoms": 28, "thickness_A": 10.7, "surface_cell": {"a": 3.64, "b": 12.57, "gamma": 90.0}}}, "values": {"surface_energy_J_per_m2": null, "ionisation_energy_eV": null, "electron_affinity_eV": null}, "ground_state": {"method": "r²SCAN+U", "program": "dft", "energy_above_hull_meV_per_atom": 0, "magnetic_order": "ferromagnetic", "kind_of_order_is_decided_in_this_method": false}, "notes_on_the_results": {"notes": ["The slab, or the cell that it's set against, may not have kept the crystal's state of spins and orbitals, since the slab has under a quarter of that cell's gap. So its figures are unreliable, and none is given as a value.", "The remaining notes are on the crystal's structure and ground state.", "Learned potentials relaxed some other structures of this formula and put them higher, and DFT didn't calculate them, so one may still be lower.", "The magnetic order is undecided, since the lowest states are too close to rank with confidence.", "The gap depends on the order: in r²SCAN+U and on the same k-points, another state, with opposed spins and no net moment, has a gap that is 0.12 eV wider."], "on_the_method": {"known_error": "None applies, since it gives no value."}}, "run_times": {"this_property": ["The learned potential PET-OMat, first guess at the structure, which DFT may not use (28 atoms): 7 s on 4 vCPUs (Intel Xeon).", "The learned potential PET-OMat, screening and relaxations of candidate slabs, 4 runs: from 60 s (at most 96 atoms, 1 face) to 6.3 min (at most 200 atoms, 4 faces) on 16 vCPUs, summing to 11 min.", "r²SCAN+U relaxation in a fixed cell, with its SCF unconverged, 4 runs (spin-polarised, cell with vacuum): from 8.6 min (28 atoms, 21 k-points) to 2.6 h (56 atoms, 15 k-points) on 16 vCPUs (AMD EPYC), summing to 5.1 h.", "r²SCAN+U relaxation in a fixed cell, 3 runs (spin-polarised, cell with vacuum): from 93 min (28 atoms, 21 k-points, 11 steps) to 4.2 h (56 atoms, 15 k-points, 3 steps) on 32 vCPUs (AMD EPYC), summing to 8.6 h.", "r²SCAN+U relaxation in a fixed cell, 6 runs (spin-polarised): from 13 min (28 atoms, 72 k-points, 4 steps) to 2.0 h (56 atoms, 48 k-points, 4 steps) on 16 vCPUs (AMD EPYC), summing to 4.9 h.", "r²SCAN+U single point, 7 runs (spin-polarised): from 85 s (28 atoms, 72 k-points) to 50 min (28 atoms, 75 k-points, cell with vacuum) on 16 vCPUs (AMD EPYC), summing to 2.0 h.", "r²SCAN+U single point, 4 runs (spin-polarised): from 5.1 min (28 atoms, 540 k-points) to 86 min (84 atoms, 16 k-points, cell with vacuum) on 32 vCPUs, summing to 3.1 h.", "r²SCAN+U single point, with its SCF unconverged, 6 runs (spin-polarised, cell with vacuum): from 51 min (84 atoms, 16 k-points) to 3.5 h (84 atoms, 60 k-points) on 32 vCPUs, summing to 12 h.", "r²SCAN+U single point, out of memory, 4 runs (spin-polarised, cell with vacuum): from 2 s to 3 s (both of those: 84 atoms, 16 k-points) on 32 vCPUs, summing to 10 s.", "r²SCAN+U relaxation in a fixed cell, unfinished (56 atoms, 14 k-points, spin-polarised, cell with vacuum): 5.0 h on 32 vCPUs (AMD EPYC).", "r²SCAN+U single point with band energies (28 atoms, 48 k-points, bands at 1 k-point, spin-polarised): 2.0 min on 16 vCPUs (AMD EPYC).", "r²SCAN+U single point with band energies (28 atoms, 24 k-points, bands at 1 k-point, spin-polarised): 3.1 min on 4 vCPUs (AMD EPYC).", "HSE06 single point with band energies (28 atoms, 24 k-points, bands at 1 k-point, spin-polarised): 11 min on 32 vCPUs (AMD EPYC).", "Together these used 1133 vCPU-hours.", "These runs were for 6 cuts of its faces together."]}}